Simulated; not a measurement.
{"formula": "La2Mo2O7", "space_group": "Pnnm", "property": "surface energy and work function", "of": {"face": "(1 0 0)", "terminations": ["La, with O at 0.20 Å beneath it as cut", "O, with La at 0.55 Å beneath it as cut"]}, "method": {"name": "r²SCAN on a slab", "program": "dft", "known_error": "In our r²SCAN tests on four faces of Fe and Ni, work functions were 0.25 to 1.0 eV too low, and Fe's mean surface energy matched measurement; other magnets' are untested."}, "notes": ["The slab was started in the crystal's magnetic order, and no other was tried at the face.", "The surface stress is rough: in our test on one face of a metal, it went from 0.8 to 1.9 N/m with the mesh and the thickness.", "The cut breaks 21.0 La–O (2.51 to 3.04 Å), 6.3 Mo–O (2.01 to 2.03 Å) and 2.1 Mo–Mo (2.47 Å) bonds per nm², for the two new faces together.", "The slab's two sides differ, so its energy and stress are their means, and any pair of numbers is in the order of the terminations.", "The slab's atoms weren't shaken in DFT, so any distortion that orders the orbitals at the face may have been missed. In our tests with a U on six faces whose ions have a choice of orbitals, shaking lowered two surface energies, by 12 and 23%.", "The slab is bare and stoichiometric. A learned potential (PET-OMat) chose its cut and starting positions, from which r²SCAN relaxed it, with its middle held. A reconstruction may have been missed, and no other thickness was tried.", "The remaining notes are on the crystal's structure and ground state.", "Without a U, r²SCAN can turn an insulating oxide or halide with moments into a metal.", "r²SCAN can give a metal moments that are too large, or that the real one lacks, and can choose the wrong order."], "caution": "Some of these results are doubtful; see the notes after them.", "structure": {"cell": {"a": 6.026, "b": 12.251, "c": 3.891}, "sites": [["La", "4g", 0.4087, 0.3425, 0], ["Mo", "4g", 0.3188, 0.0472, 0], ["O", "2a", 0, 0, 0], ["O", "4g", 0.1599, 0.1982, 0], ["O", "4g", 0.2051, 0.5482, 0], ["O", "4g", 0.3755, 0.8823, 0]], "relaxed_in": "r²SCAN", "starting_structure": "a measured one from the Crystallography Open Database", "slab": {"atoms": 44, "thickness_A": 12.1, "surface_cell": {"a": 3.89, "b": 12.25, "gamma": 90.0}}}, "values": {"mean_surface_energy_J_per_m2": 1.83, "work_function_eV": [3.52, 3.71], "mean_tensile_surface_stress_averaged_over_directions_N_per_m": -0.8, "outer_atoms_move_out_from_slab_middle_A": [{"La": -0.36}, {"O": -0.05}]}, "ground_state": {"method": "r²SCAN", "program": "dft", "energy_above_hull_meV_per_atom": 9, "magnetic_order": "antiferromagnetic"}, "notes_on_the_results": {"notes": ["In r²SCAN+U (U = 2.7 eV on Mo) the crystal has a gap of 1.20 eV. Here it's relaxed and cut without the U, since our slabs can't be started from the orbitals that it fills with one. The slab's d or f electrons may still have settled in other orbitals than the crystal's, which isn't checked directly.", "Another cut of this face gives 1.91 J/m², as the mean of its two sides.", "The remaining notes are on the crystal's structure and ground state.", "Learned potentials relaxed some other structures of this formula and put them higher, and DFT didn't calculate them, so one may still be lower."]}, "run_times": {"this_property": ["The learned potential PET-OMat, first guess at the structure, which DFT may not use (22 atoms): 7 s on 4 vCPUs (AMD EPYC).", "The learned potential PET-OMat, screening and relaxations of candidate slabs, 3 runs (at most 96 atoms): from 66 s (1 face) to 6.8 min (13 faces) on 16 vCPUs (AMD EPYC), summing to 11 min.", "r²SCAN relaxation in a fixed cell, 2 runs (spin-polarised, cell with vacuum): 4.8 min (22 atoms, 60 k-points, 8 steps) and 36 min (66 atoms, 18 k-points, 10 steps) on 16 vCPUs (AMD EPYC).", "r²SCAN relaxation in a fixed cell, 2 runs (44 atoms, 30 k-points, spin-polarised, cell with vacuum): 49 min (14 steps) and 2.7 h (23 steps) on 32 vCPUs.", "r²SCAN single point, 7 runs (spin-polarised): from 79 s (22 atoms, 126 k-points, cell with vacuum) to 16 min (44 atoms, 70 k-points, cell with vacuum) on 16 vCPUs, summing to 50 min.", "r²SCAN relaxation in a fixed cell, with its SCF unconverged, 2 runs (44 atoms, 30 k-points, spin-polarised, cell with vacuum): 11 min and 27 min (4 steps) on 16 vCPUs (AMD EPYC).", "r²SCAN single point with band energies (66 atoms, 45 k-points, bands at 14 k-points, spin-polarised, cell with vacuum): 22 min on 16 vCPUs (AMD EPYC).", "Together these used 156 vCPU-hours.", "These runs were for 4 cuts of its faces together."]}}